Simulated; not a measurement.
{"formula": "Tl2PbO4", "space_group": "Fd-3m", "property": "refractive index and optical absorption", "method": {"name": "r²SCAN by independent particles, moved to HSE06's gap, without excitons, local fields, phonons or spin–orbit coupling", "program": "dft", "known_error": "In our tests on 54 crystals with direct gaps over 1.2 eV, it missed the refractive index measured below the gap by 3% on average, while Abbe numbers were about a quarter too high, and absorption near the edge was often only half the measured."}, "notes": ["If p, d or f levels of Tl and Pb form a band edge, spin–orbit coupling mixes them, which can brighten a weak or forbidden transition, though not one that parity forbids.", "The onsets share the error of HSE06's gap. In our tests on 150 semiconductors to which it gave 1 to 4 eV, HSE06 missed the measured gap by 0.3 eV on average, and was up to about 1 eV too narrow in ionic ones.", "Coordinates of k are in the reciprocal axes of the conventional cell.", "The remaining notes are on the crystal's structure and ground state.", "The gap in r²SCAN is typically 20 to 30% too narrow, by our tests."], "caution": "Some of these results are doubtful; see the notes after them.", "values": {"refractive_index_at_long_wavelengths": 2.54, "electronic_permittivity": 6.45, "refractive_index_at_589_nm": 3.25, "abbe_number": null, "onset_of_direct_absorption_at_1_per_μm_eV": 2.29, "onset_above_band_gap_eV": 0.17, "onset_of_direct_absorption_at_10_per_μm_eV": 2.3, "direct_absorption_at_589_nm_per_μm": 0, "efficiency_of_an_ideal_solar_cell_0.5_μm_thick_by_direct_absorption_percent": 15.3}, "structure": {"origin_choice": 2, "cell": {"a": 9.766}, "sites": [["Tl", "16c", 0, 0, 0], ["Pb", "8b", 0.375, 0.375, 0.375], ["O", "32e", 0.2346, 0.2346, 0.2346]], "relaxed_in": "r²SCAN", "starting_structure": "a calculated one, made by putting other elements into a structure from the Materials Project or the Crystallography Open Database and relaxing it with the learned potential PET-OMat"}, "ground_state": {"method": "r²SCAN", "program": "dft", "energy_above_hull_meV_per_atom": 29, "magnetic_order": "none"}, "notes_on_the_results": {"notes": ["Every transition is moved up by 0.62 eV, which makes the least direct gap 2.29 eV, as in HSE06. The band gap in HSE06 is 2.11 eV, and without phonons nothing is absorbed between the two.", "The transition across r²SCAN's least direct gap, at a point near k = (0.67, 0.67, 0), is weak: its Kane energy 2|p|²/m is 0.90 eV, as a mean over polarisations. The first transition at that point whose mean Kane energy is 1 eV or more lies 2.55 eV higher. But absorption is strong just above that gap, so the transition across the least direct gap doesn't describe the edge.", "Up to 9 eV, the mean ε₂, smoothed by 0.1 eV, has peaks of 12 at 2.5 eV, 6.5 at 4.8 eV, 7.9 at 5.9 eV and 7.0 at 6.8 eV.", "The index doesn't rise from 656 nm to 486, where it is 2.96 and 2.84, so it has no Abbe number.", "Sunlight (AM1.5G) offers 12.2 mA/cm² above the band gap of 2.11 eV, of which a film 500 nm thick on a mirror, with no reflection at its front, absorbs 9.2 by direct transitions. With only the radiative loss of a perfect absorber with that gap, a film's efficiency would be 15.3%.", "Spin–orbit coupling, which is left out, narrows the least direct gap by 0.08 eV, and may move the onsets by as much."]}, "run_times": {"this_property": ["HSE06 single point with band energies (14 atoms, 4×4×4 k-mesh, bands at 2 k-points): 32 s on 16 vCPUs (Intel Xeon).", "r²SCAN single point with independent-particle optics (14 atoms, 4×4×4 k-mesh, 112 bands, k·p interpolation between the k-points): 31 s on 4 vCPUs (Intel Xeon).", "r²SCAN single point with independent-particle optics (14 atoms, 4×4×4 k-mesh, 1 k-point for the optics, 22 empty bands): 12 s on 4 vCPUs (Intel Xeon).", "Together these used 11 vCPU-minutes."]}}